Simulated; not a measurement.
{"formula": "SrCo(SeO4)2", "space_group": "R-3", "property": "refractive index and optical absorption", "method": {"name": "r²SCAN+U by independent particles, moved to HSE06's gap, without excitons, local fields, phonons or spin–orbit coupling", "program": "dft", "known_error": "We have no test on magnets, and in our tests on 54 other crystals with direct gaps over 1.2 eV, it missed the refractive index measured below the gap by 3% on average."}, "notes": ["In a magnet one shift for all transitions is crude, and those within an ion's own shell, which colour many such crystals, are missing.", "The onsets share the error of HSE06's gap. In our tests on 44 magnetic insulators of 3d metals, HSE06 missed the measured gap, mostly an edge of absorption, by 0.7 eV on average, and was usually too wide.", "The remaining notes are on the crystal's structure and ground state.", "In our tests on oxides, the gap in r²SCAN with a U missed measured ones by 0.5 eV on average, and was about as often too wide as too narrow.", "r²SCAN+U can choose the wrong magnetic order, or give one to a crystal that really has none."], "caution": "The crystal's structure or ground state is in some doubt; see the notes after the results.", "values": {"refractive_index_at_long_wavelengths": 1.83, "electronic_permittivity": 3.36, "refractive_index_at_589_nm": 1.86, "refractive_index_at_589_nm_by_polarisation": {"across c": 1.88, "along c": 1.82}, "birefringence_at_long_wavelengths": 0.053, "birefringence_at_589_nm": 0.057, "abbe_number": 42, "onset_of_direct_absorption_at_1_per_μm_eV": 4.88, "onset_above_band_gap_eV": 0.67, "onset_of_direct_absorption_at_10_per_μm_eV": 5.78, "direct_absorption_at_589_nm_per_μm": 0, "efficiency_of_an_ideal_solar_cell_0.5_μm_thick_by_direct_absorption_percent": 0.0}, "structure": {"cell": {"a": 4.963, "c": 21.615}, "sites": [["Sr", "3a", 0, 0, 0], ["Co", "3b", 0, 0, 0.5], ["Se", "6c", 0, 0, 0.2451], ["O", "6c", 0, 0, 0.3214], ["O", "18f", -0.0013, 0.3191, 0.224]], "relaxed_in": "r²SCAN+U (U = 2.3 eV on Co)", "starting_structure": "a calculated one from the Alexandria database"}, "ground_state": {"method": "r²SCAN+U", "program": "dft", "energy_above_hull_meV_per_atom": 51, "magnetic_order": "ferromagnetic", "kind_of_order_is_decided_in_this_method": false}, "notes_on_the_results": {"notes": ["Every transition is moved up by 0.86 eV, which makes the least direct gap 4.50 eV, as in HSE06. The band gap in HSE06 is 4.20 eV, and without a phonon or the flip of a spin nothing is absorbed between the two.", "The transition across r²SCAN+U's least direct gap, at Γ, is forbidden or nearly so: its Kane energy 2|p|²/m is under 0.01 eV. The first transition at that point whose mean Kane energy is 1 eV or more lies 0.79 eV higher.", "Direct absorption that is under 1 per μm, but can still matter in a thick piece, begins at the least direct gap of 4.50 eV.", "Some polarisation reaches 1 per μm at 4.85 eV, and at 5.29 eV all of them do, a spread of 0.45 eV. By axis, it is first reached at 4.85 eV across c and 5.29 eV along c. In between, the strongest absorption falls back to 0.61 per μm, at 5.00 eV.", "Up to 11 eV, the mean ε₂, smoothed, has peaks of 2.2 at 6.9 eV, 3.5 at 8.6 eV and 3.7 at 9.3 eV.", "The remaining notes are on the crystal's structure and ground state.", "The magnetic order is undecided, since the lowest states are too close to rank with confidence."]}, "run_times": {"this_property": ["HSE06 single point (12 atoms, 32 k-points, spin-polarised): 20 s on 16 vCPUs (AMD EPYC).", "r²SCAN+U single point with independent-particle optics, 2 runs (12 atoms, 256 k-points, spin-polarised): 19 s (1 k-point for the optics, 31 empty bands) and 5.0 min (45 empty bands) on 16 vCPUs.", "Together these used 91 vCPU-minutes."]}}